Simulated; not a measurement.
{"formula": "Li2Ce2Ge3", "space_group": "Cmcm", "property": "plasma frequency and Fermi velocity", "method": {"name": "r²SCAN", "program": "The DFT code and BoltzTraP2 26.3.1", "known_error": "In our tests on 28 metals, its plasma frequencies missed the measured ones by 13% in the median and were mostly too high, most of all in the magnets Fe and FeSn, at 1.7 and 2.6 times the measured."}, "notes": ["BoltzTraP2 interpolated the bands from 9440 irreducible k-points. The sums over the Fermi surface are at 300 K, without spin–orbit coupling. The plasma frequency is Drude's, unscreened. All electrons are taken to have one mean free path λ, which isn't calculated. Correlations that make electrons heavier are left out.", "These are the figures of the magnetic order that is given, and can change much with that order.", "Where Ce's 4f states lie at the Fermi level, their correlation can make the real velocity and plasma frequency far lower.", "The remaining notes are on the crystal's structure and ground state.", "r²SCAN leaves the 4f electron of trivalent Ce at the Fermi level, which can make an insulator a metal. A partly filled 4f shell has several states in r²SCAN, and a calculation can end in one that is up to 0.1 eV per atom above the lowest.", "r²SCAN can give a metal moments that are too large, or that the real one lacks, and can choose the wrong order."], "caution": "The crystal's structure or ground state is in some doubt; see the notes after the results.", "structure": {"cell": {"a": 4.498, "b": 18.804, "c": 6.949}, "sites": [["Li", "8f", 0, 0.1903, 0.0614], ["Ce", "4c", 0, 0.3413, 0.25], ["Ce", "4c", 0, 0.5521, 0.25], ["Ge", "4c", 0, 0.7202, 0.25], ["Ge", "8f", 0, 0.0612, 0.5689]], "relaxed_in": "r²SCAN", "starting_structure": "a measured one from the Crystallography Open Database"}, "values": {"plasma_frequency_eV": 1.29, "rms_fermi_velocity_1e5_m_per_s": 2.26, "resistivity_times_mean_free_path_1e-16_ohm_m2": 73.4, "lowest_plasma_frequency_eV": 0.85, "highest_plasma_frequency_eV": 1.47, "resistivity_times_mean_free_path_along_best_axis_1e-16_ohm_m2": 56.3, "resistivity_times_mean_free_path_along_worst_axis_1e-16_ohm_m2": 146}, "ground_state": {"method": "r²SCAN", "program": "dft", "energy_above_hull_meV_per_atom": 0, "magnetic_order": "antiferromagnetic", "kind_of_order_is_decided_in_this_method": false}, "notes_on_the_results": {"notes": ["The plasma frequency is 1.47 eV along a, 1.46 along c and 0.85 along b, with a root mean square of 1.29. On their own k-mesh, these sums have 0.26 states per eV and atom at the Fermi level.", "The resistivity times λ is 56.3 × 10⁻¹⁶ Ω m² along a, 61.4 along c and 146 along b, with a harmonic mean of 73.4.", "The remaining notes are on the crystal's structure and ground state.", "The magnetic order is undecided, since the states that were compared may fill their orbitals differently.", "In its magnetic order, a distortion shifts atoms by up to 0.02 Å, which is averaged out in the structure that is given."]}, "run_times": {"this_property": ["r²SCAN single point with band energies, with its SCF unconverged, 72 runs (28 atoms, 180 k-points, spin-polarised): from 8.7 min (bands at 320 k-points) to 27 min (bands at 530 k-points) on 16 vCPUs, summing to 21 h.", "r²SCAN single point with band energies, 36 runs (28 atoms, 180 k-points, spin-polarised): from 65 min (bands at 555 k-points) to 2.7 h (bands at 552 k-points) on 32 vCPUs (AMD EPYC), summing to 49 h.", "BoltzTraP2, band interpolation and Boltzmann transport, 4 runs (28 atoms, 22 bands): from 3 s (74 irreducible k-points) to 14 s (1,540 irreducible k-points) on 4 vCPUs, summing to 24 s.", "BoltzTraP2, band interpolation and Boltzmann transport, 2 runs (28 atoms, 22 bands): 49 s (4,418 irreducible k-points) and 5.1 min (9,440 irreducible k-points) on 32 vCPUs.", "Together these used 1903 vCPU-hours."]}}